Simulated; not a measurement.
{"title": "Selective deposition: a molecule's loss from a full layer of Si(nPr)(OMe)₃ [trimethoxy(propyl)silane] on amorphous SiO₂ with 4.1 OH per nm², by heat", "notation": "A star marks what is bound to the surface. Where an atom or a bond is called the face's, it may be the layer's.", "scope": "Only a few sorts of loss were searched, and “the by-product” is whatever leaves the layer. The molecule's going back as it came isn't among them. A step that takes a proton of the face's was tried only for a molecule with one nearby. No other isomer of what leaves was searched.", "series": [{"series": "Selective deposition: a molecule's loss from a layer of Si(nPr)(OMe)₃ [trimethoxy(propyl)silane] on each surface, by heat", "what_changes": "the surface"}, {"series": "Selective deposition: a molecule's loss from a layer of each inhibitor on amorphous SiO₂ with 4.1 OH per nm², by heat", "what_changes": "the inhibitor"}], "method": {"slab": "The slab was cut from a glass that the learned potential PET-MAD-S 1.6 quenched from the melt, and that r²SCAN+rVV10 relaxed to zero stress. Its lower part is held, and the cut bonds there are capped with H or OH. That potential chose which silanols to condense, and annealed the top, and r²SCAN+rVV10 then chose among several forms. It carries a layer of SiC₅H₁₃O₂ from Si(nPr)(OMe)₃, held by Si–O bonds, in place of some of the face's H (Si(nPr)(OMe)₃ + H* → SiC₅H₁₃O₂* + CH₄O), with 4 in the cell, or 2.8 per nm². Learned potentials proposed that packing, and it's full by our own criterion. For each sort of loss up to three molecules were tried, from the half that the potential finds better held (or the nearest pairs, for a disulfide), and the easiest is given. A weaker one may go sooner, and the last ones later. For this record DFT relaxed all but the 34 held atoms of the slab's 181 (Si₃₃C₂₀H₆₀O₆₈), in a periodic cell of 12.05 by 12.04 Å at 91° (1.45 nm²) that is 30 Å high.", "dft": "Plane-wave PAW DFT, with a cutoff of 540 eV (around which the plane waves fade out), the Γ point alone, Gaussian smearing of 0.01 eV and a dipole correction. Each gas is one molecule in a box, at the same cutoff. Structures were converged on r²SCAN+rVV10's own forces, to 0.03 eV/Å unless a doubt says otherwise, by our optimiser, in which a learned potential only chooses the next point. Each energy is then a single point with a search for lower electronic states, magnetic ones included. The values in HSE06-D3(BJ), optB88-vdW, rev-vdW-DF2 and ωB97M-V are such single points on r²SCAN+rVV10's structures, and not those methods' own minima or saddles.", "search_for_reactions": "The sorts of reaction were chosen by rule, from the molecule's groups and the face's sites. Each was searched with the potential PET-MAD (PET-MAD-S 1.6, learned from r²SCAN without spin), with D3(BJ) added, from many conformers at a few sites of each kind, by climbing from half-made bonds and by driving them. DFT followed the likeliest paths of the likeliest sorts, going by their tops and by how firmly their products are held. A product is its own path's, and a lower one may lie at another site. A saddle has a negative curvature in DFT, and was followed down on both sides. No barrier was searched for between the layer and a path's own start. A lower path, or another reaction altogether, may exist.", "warnings": "The optimiser's points go through the program's interface for dynamics, which can warn of a trajectory's energy whenever the search jumps to an unrelated structure. A real change of electronic state at a given structure shows against its single point, and is then listed as a doubt.", "states": "All of these are r²SCAN+rVV10's, unless a key names another method. An atom's number is its place in the cell, and a bonded neighbour is any atom within about 1.3 times the sum of the covalent radii, which at a saddle can be a mere contact. Energies count from the surface before the step, with any arriving gas far away. An imaginary wavenumber is from DFT's curvature along a direction that the optimiser's model gave, so its size is a lower limit. A slab's gap and edges are those of the whole thin slab at its k-points, surface states and underside included, so they aren't the material's own. Where a molecule has no bound empty level, its LUMO is a state of its box. The dipole is the whole cell's, and is positive where its positive end is on top. Lists of vibrations hold the other atoms still, and so can give a smaller imaginary one. Positions are those of the molecule and the atoms that hold it, with the vacuum along +z."}, "known_errors": ["This method's transition states missed our check against measurements: r²SCAN+rVV10 put 18 of 19, mostly of small molecules on silicon and metals, lower against the gas than experiments do, and was off by 0.38 eV on average (76% of their mean size, or 3.7 decades in a rate at 250 °C), and rev-vdW-DF2 by 0.30 eV (59%). A second check judged r²SCAN+rVV10's mean errors by pass marks that we fixed beforehand. Its measurements are mostly of small molecules, and its desorptions mostly of weakly bound ones, near 200 K. The 55 free-energy barriers to desorption from metals were 22% off, mostly too high, which passes, but is no better than guessing one value for all (rev-vdW-DF2 was 30% off, mostly too low, and misses). Without Au and Ag r²SCAN+rVV10's error is 32%, which would miss. The 31 on bare oxides and graphite were 18% off, which passes (rev-vdW-DF2 was 29% off, and misses). The 20 prefactors of desorption were 1.5 decades off, mostly too high, which only just passes, but is no better than guessing one value for all. The 16 free-energy barriers to a first reaction on metals were 26% off, mostly too low, which misses (rev-vdW-DF2 was 26% off, mostly too low, and misses). The 14 free-energy barriers to a layer's decomposition on metals were 51% off, mostly too high, which misses, and is no better than guessing one value for all (rev-vdW-DF2 was 50% off, and misses). The worst was four times too high, in a perfect layer that left its fragments no free site, and 3 more layers gave no value. The 10 chances that a precursor reacts at a collision were 4.2 decades off, too high in 8, which misses, and is no better than guessing one value for all (rev-vdW-DF2 was 4.0 decades off, too high in 8, and misses). About half of those references are our estimates from the dose that saturates a face, whereas the calculation is for its best site. The 12 chances that H₂ or CH₄ reacts at a collision with a metal were 1.6 decades off, too high in 12, which passes (rev-vdW-DF2 was 1.0 decades off, too high in 10, and passes). The 43 full layers' densities were 27% off, which misses. On metals the outcome was right for 42 of 43 molecules that react on heating, and 18 of 27 that leave whole, which misses. Another 5 of its slowest cases hadn't ended. No rate was checked for a precursor of Mo, Ru or Hf, on a native oxide, or for any precursor on a layer.", "Outside the rates, energies are electronic ones, extrapolated to no smearing, with no zero-point, thermal or entropy terms and no spin–orbit coupling. They hold for this slab and coverage, and the slab's size wasn't varied for this case.", "The layer is one small, perfect patch, and its neighbours' rearranging adds noise to every energy. A molecule beside a gap, a step or an earlier loss may go much sooner. One that has made further bonds to the face or to its neighbours, which this layer leaves out, may go much later.", "These are calculated steps on ideal slabs, and no forecast of whether or where a film grows, even where the methods agree. A rule that we built on such steps called 22 of 50 published cases of selective deposition rightly (44%), where always saying “no selectivity” gets 25.", "The SiO₂ slab isn't in its lowest form. The values here count from the slab as it was prepared, unless they say otherwise."], "doubts": ["This is one patch of 1.5 nm² of one glass, whose sites differ from each other and from other patches'. It has strained small rings, and hollows about 5 Å deep.", "The step C₅H₁₃O₂Si* + H* → C₃H₈ + C₂H₆O₂Si* uses up a cell's 2 remaining acidic H, so by itself it can take at most 2 of its 4 molecules, and only thins the layer.", "Some of these results are doubtful; see the notes after them."], "reactions": [{"sort": "loss of its tail with a proton of the face's", "equation": "C₅H₁₃O₂Si* + H* → C₃H₈ + C₂H₆O₂Si*", "reacting_bonds": {"where_the_path's_search_began": "with the proton of an OH bonded to one Si, for the first molecule that was tried", "bonds_to_form": ["H93–C122"], "bonds_to_break": ["Si119–C122", "O92–H93"], "pairs_that_the_search_drew_together": ["Si119–O92"]}, "outcome": "One saddle was found on the path.", "doubts": ["Some of these results are doubtful; see the notes after them."], "values": [{"quantity": "energy of the highest saddle, from the surface before it", "eV": {"r²SCAN+rVV10": 2.6, "HSE06-D3(BJ)": 2.67, "optB88-vdW": 2.65, "rev-vdW-DF2": 2.54, "ωB97M-V": 2.79}, "agreement": "The slab's 5 methods with dispersion agree on the sign, and span 0.25 eV, or 10% of r²SCAN+rVV10's value."}, {"quantity": "reaction energy with all the products on the surface, from the surface before it", "eV": {"r²SCAN+rVV10": -0.83, "HSE06-D3(BJ)": -0.84, "optB88-vdW": -0.76, "rev-vdW-DF2": -0.8, "ωB97M-V": -0.78}, "agreement": "The slab's 5 methods with dispersion agree on the sign, and span 0.08 eV, or 10% of r²SCAN+rVV10's value."}, {"quantity": "reaction energy with the by-product in the gas, from the surface before it", "eV": {"r²SCAN+rVV10": -0.63, "HSE06-D3(BJ)": -0.66, "optB88-vdW": -0.49, "rev-vdW-DF2": -0.66, "ωB97M-V": -0.55}, "agreement": "The slab's 5 methods with dispersion agree on the sign, and span 0.17 eV, or 27% of r²SCAN+rVV10's value."}, {"quantity": "desorption energy of the by-product, which includes the surface's relaxation afterwards, with no barrier searched for", "eV": {"r²SCAN+rVV10": 0.21, "HSE06-D3(BJ)": 0.18, "optB88-vdW": 0.27, "rev-vdW-DF2": 0.14, "ωB97M-V": 0.24}, "agreement": "The slab's 5 methods with dispersion agree on the sign, and span 0.13 eV, or 62% of r²SCAN+rVV10's value."}], "states": [{"state": "the path's start", "is": "a minimum", "energy_eV": 0.79, "lengths_Å": {"H93–C122": 3.11, "Si119–C122": 1.86, "O92–H93": 0.96, "Si119–O92": 2.97}}, {"state": "the saddle", "is": "a saddle", "energy_eV": 2.6, "lengths_Å": {"H93–C122": 1.31, "Si119–C122": 2.15, "O92–H93": 1.3, "Si119–O92": 2.04}, "angles_deg": {"Si119–C122–H93": 56, "O92–H93–C122": 163}, "imaginary_wavenumber_per_cm": 954, "bonded_neighbours_Å": {"O92": "Si72 1.61, Si119 2.04", "H93": "C122 1.31, Si119 1.78", "Si119": "O131 1.61, O90 1.63, O136 1.67, O92 2.04, H93 1.78, C122 2.15", "C122": "H129 1.09, H128 1.10, H93 1.31, C121 1.54, Si119 2.15"}, "bader_charges_e": {"O92": -1.55, "H93": 0.39, "Si119": 3.25, "C122": -0.61}, "gap_eV": {"r²SCAN+rVV10": 5.27, "HSE06-D3(BJ)": 6.29}, "dipole_e_Å": 0.22}, {"state": "the path's end", "is": "a minimum", "energy_eV": -0.83, "lengths_Å": {"H93–C122": 1.09, "Si119–C122": 4.74, "O92–H93": 4.71, "Si119–O92": 1.61}, "bonded_neighbours_Å": {"O92": "Si119 1.61, Si72 1.61", "H93": "C122 1.09", "Si119": "O92 1.61, O136 1.62, O131 1.62, O90 1.64", "C122": "H93 1.09, H128 1.09, H129 1.09, C121 1.52"}, "bader_charges_e": {"O92": -1.68, "H93": 0.01, "Si119": 3.34, "C122": 0.05}, "gap_eV": {"r²SCAN+rVV10": 5.3, "HSE06-D3(BJ)": 6.39}, "dipole_e_Å": 0.05}, {"state": "the surface after the step", "is": "a minimum", "lengths_Å": {"Si119–O92": 1.62}, "bonded_neighbours_Å": {"O92": "Si119 1.62, Si72 1.62", "Si119": "O136 1.61, O92 1.62, O131 1.62, O90 1.63"}, "bader_charges_e": {"O92": -1.68, "Si119": 3.34}, "gap_eV": {"r²SCAN+rVV10": 5.33, "HSE06-D3(BJ)": 6.41}, "band_edges_from_the_vacuum_eV": {"r²SCAN+rVV10": {"highest_filled": -6.33, "lowest_empty": -1.01}, "HSE06-D3(BJ)": {"highest_filled": -7.14, "lowest_empty": -0.73}}, "dipole_e_Å": 0.21}, {"state": "the leaving gas", "is": "a molecule of C₃H₈", "lengths_Å": {"H93–C122": 1.09}, "bonded_neighbours_Å": {"H93": "C122 1.09", "C122": "H93 1.09, H128 1.09, H129 1.09, C121 1.52"}, "bader_charges_e": {"H93": -0.02, "C122": 0.05}, "homo_lumo_gap_eV": {"r²SCAN+rVV10": 7.94, "HSE06-D3(BJ)": 8.33}}], "vibrations_at_its_top": {"method": "r²SCAN+rVV10, harmonic, with imaginary wavenumbers written as negative", "moving_atoms": "C3H8OSi", "zero_point_energy_less_the_reactants_eV": -0.12, "wavenumbers_per_cm": [3116, 3097, 3086, 3072, 3041, 3021, 2975, 1693, 1496, 1492, 1484, 1394, 1391, 1355, 1329, 1275, 1212, 1139, 1052, 1015, 945, 872, 836, 819, 747, 720, 689, 580, 469, 368, 340, 309, 267, 236, 203, 150, 140, 83, -918]}, "positions_Å": {"the saddle": "Si72 8.26 6.50 14.77; O90 7.06 10.37 14.91; O92 7.77 7.98 15.17; H93 6.79 7.92 16.02; Si119 7.30 9.60 16.33; C120 5.90 7.15 19.50; C121 6.82 7.48 18.34; C122 6.07 8.02 17.11; H123 6.47 6.79 20.36; H124 5.34 8.02 19.83; H125 5.19 6.37 19.23; H126 7.59 8.18 18.66; H127 7.34 6.58 18.01; H128 5.58 7.17 16.61; H129 5.24 8.70 17.34; O131 8.76 9.68 17.01; O136 6.51 10.71 17.28", "the surface after the step": "Si72 8.33 6.43 14.69; O90 7.05 10.43 14.95; O92 8.10 8.03 14.83; Si119 7.16 8.99 15.72; O131 7.81 9.21 17.19; O136 5.69 8.34 15.85"}, "notes_on_the_results": {"doubts": ["The path's start lies 0.79 eV above the surface before the step. No path up to it was converged, so a higher saddle may lie there."]}}, {"sort": "leaving with a proton of the face's", "equation": "C₅H₁₃O₃Si* + H* → C₅H₁₄O₃Si", "reacting_bonds": {"where_the_path's_search_began": "with the proton of an OH bonded to one Si, for the first molecule that was tried", "bonds_to_form": ["H93–O90", "O92–Si69"], "bonds_to_break": ["O92–H93", "O90–Si69"]}, "outcome": "One saddle was found on the path.", "doubts": ["Some of these results are doubtful; see the notes after them."], "values": [{"quantity": "energy of the highest saddle, from the surface before it", "eV": {"r²SCAN+rVV10": 3.66, "HSE06-D3(BJ)": 3.63, "optB88-vdW": 3.46, "rev-vdW-DF2": 3.3, "ωB97M-V": 3.73}, "agreement": "The slab's 5 methods with dispersion agree on the sign, and span 0.43 eV, or 12% of r²SCAN+rVV10's value."}, {"quantity": "reaction energy with all the products on the surface, from the surface before it", "eV": {"r²SCAN+rVV10": 2.75, "HSE06-D3(BJ)": 2.7, "optB88-vdW": 2.55, "rev-vdW-DF2": 2.4, "ωB97M-V": 2.76}, "agreement": "The slab's 5 methods with dispersion agree on the sign, and span 0.36 eV, or 13% of r²SCAN+rVV10's value."}, {"quantity": "reaction energy with the by-product in the gas, from the surface before it", "eV": {"r²SCAN+rVV10": 3.75, "HSE06-D3(BJ)": 3.73, "optB88-vdW": 3.84, "rev-vdW-DF2": 3.32, "ωB97M-V": 3.84}, "agreement": "The slab's 5 methods with dispersion agree on the sign, and span 0.52 eV, or 14% of r²SCAN+rVV10's value."}, {"quantity": "desorption energy of the by-product, which includes the surface's relaxation afterwards, with no barrier searched for", "eV": {"r²SCAN+rVV10": 1.0, "HSE06-D3(BJ)": 1.03, "optB88-vdW": 1.29, "rev-vdW-DF2": 0.92, "ωB97M-V": 1.07}, "agreement": "The slab's 5 methods with dispersion agree on the sign, and span 0.37 eV, or 37% of r²SCAN+rVV10's value."}], "states": [{"state": "the saddle", "is": "a saddle", "energy_eV": 3.66, "lengths_Å": {"H93–O90": 1.07, "O92–Si69": 2.01, "O92–H93": 1.38, "O90–Si69": 1.81}, "angles_deg": {"O92–H93–O90": 131, "Si69–O90–H93": 86, "H93–O92–Si69": 71, "O90–Si69–O92": 71}, "imaginary_wavenumber_per_cm": 318, "bonded_neighbours_Å": {"Si69": "O76 1.62, O77 1.66, O58 1.68, O90 1.81, O92 2.01", "O90": "H93 1.07, Si119 1.70, Si69 1.81", "O92": "Si72 1.65, Si69 2.01", "H93": "O90 1.07"}, "bader_charges_e": {"Si69": 3.33, "O90": -1.57, "O92": -1.58, "H93": 0.64}, "gap_eV": {"r²SCAN+rVV10": 5.29, "HSE06-D3(BJ)": 6.35}, "dipole_e_Å": 0.12}, {"state": "the path's end", "is": "a minimum", "energy_eV": 2.75, "lengths_Å": {"H93–O90": 0.97, "O92–Si69": 1.64, "O92–H93": 2.68, "O90–Si69": 3.19}, "bonded_neighbours_Å": {"Si69": "O77 1.61, O76 1.62, O92 1.64, O58 1.66", "O90": "H93 0.97, Si119 1.64", "O92": "Si69 1.64, Si72 1.66", "H93": "O90 0.97"}, "bader_charges_e": {"Si69": 3.35, "O90": -1.47, "O92": -1.67, "H93": 0.62}, "gap_eV": {"r²SCAN+rVV10": 4.84, "HSE06-D3(BJ)": 5.88}, "dipole_e_Å": -0.3}, {"state": "the surface after the step", "is": "a minimum", "lengths_Å": {"O92–Si69": 1.63}, "bonded_neighbours_Å": {"Si69": "O77 1.61, O76 1.63, O92 1.63, O58 1.66", "O92": "Si69 1.63, Si72 1.67"}, "bader_charges_e": {"Si69": 3.35, "O92": -1.67}, "gap_eV": {"r²SCAN+rVV10": 5.11, "HSE06-D3(BJ)": 6.14}, "band_edges_from_the_vacuum_eV": {"r²SCAN+rVV10": {"highest_filled": -6.55, "lowest_empty": -1.44}, "HSE06-D3(BJ)": {"highest_filled": -7.31, "lowest_empty": -1.16}}, "dipole_e_Å": -0.07}], "notes_on_the_results": {"doubts": ["The path's start lies 0.73 eV above the surface before the step. No path up to it was converged, so a higher saddle may lie there."]}}], "rates": {"about": "Rates are by transition-state theory, from each named method's energies on r²SCAN+rVV10's structures, with a value for each temperature. The spread is the range of the methods' logarithms. rev-vdW-DF2 and optB88-vdW are close kin, so their agreement shows little. Gases are ideal, with their translation, rigid rotation, symmetry number and spin. Calculated vibrations are r²SCAN+rVV10's harmonic ones, of the whole molecule and of the surface's light atoms that it engages. A small imaginary one counts as real, and any under 50 cm⁻¹ is raised to that. Estimated vibrations come from a rule of ours, which turns a gas's rigid motions into soft vibrations and is fitted to calculated ones, so their prefactors are only typical ones. On 919 calculated states, most of them outside that fit, it misses the free energy's thermal part by 12% on average (about 13-fold in a rate at 280 °C), and by far more with bulky ligands, so it's shifted to match a like calculated state where there is one. Every site is taken to cover 0.2 nm², to match the calculated one, to ignore its neighbours and to trap each molecule that strikes it while it's empty. Desorption follows from that by detailed balance. “At once” marks a constant over kT/h, about 10¹³ s⁻¹, where this theory fails and no spread is given. A reaction's rate is how fast an unreacted site is converted for good, if that were its only reaction. A layer's group that leaves as a molecule counts as lost only once it's in the gas. Tunnelling, other conformers and a weakly bound molecule's free gliding are left out, so the spread isn't the whole error. These are single steps on an ideal face, and not rates of growth.", "celsius": [150, 250, 350, 450], "reactions": [{"equation": "C₅H₁₃O₂Si* + H* → C₃H₈ + C₂H₆O₂Si*", "vibrations": "calculated", "over_its_transition_state": {"log10_prefactor_per_second_at_250_C": 12.6, "arrhenius_activation_energy_eV_at_250_C": {"r²SCAN+rVV10": 2.5, "rev-vdW-DF2": 2.44, "optB88-vdW": 2.54, "HSE06-D3(BJ)": 2.56, "ωB97M-V": 2.68}, "log10_rate_constant_per_second": {"r²SCAN+rVV10": [-17.2, -11.5, -7.6, -4.8], "rev-vdW-DF2": [-16.5, -10.9, -7.1, -4.4], "optB88-vdW": [-17.7, -11.9, -8.0, -5.1], "HSE06-D3(BJ)": [-17.9, -12.1, -8.1, -5.3], "ωB97M-V": [-19.4, -13.3, -9.1, -6.1], "spread": [2.9, 2.4, 2.0, 1.7]}}, "log10_reverse_rate_constant_per_second": {"r²SCAN+rVV10": [-28.2, -20.7, -15.6, -11.8], "rev-vdW-DF2": [-27.0, -19.7, -14.8, -11.2], "optB88-vdW": [-27.9, -20.4, -15.4, -11.7], "HSE06-D3(BJ)": [-29.1, -21.4, -16.1, -12.4], "ωB97M-V": [-29.8, -22.0, -16.7, -12.8], "spread": [2.8, 2.3, 1.9, 1.6]}, "desorption_of_its_by_product": "at once", "log10_rate_per_site_per_second_if_it_were_the_only_reaction": {"r²SCAN+rVV10": [-17.2, -11.5, -7.6, -4.8], "rev-vdW-DF2": [-16.5, -10.9, -7.1, -4.4], "optB88-vdW": [-17.7, -11.9, -8.0, -5.1], "HSE06-D3(BJ)": [-17.9, -12.1, -8.1, -5.3], "ωB97M-V": [-19.4, -13.3, -9.1, -6.1], "spread": [2.9, 2.4, 2.0, 1.7]}}, {"equation": "C₅H₁₃O₃Si* + H* → C₅H₁₄O₃Si", "vibrations": "estimated", "over_its_transition_state": {"log10_prefactor_per_second_at_250_C": 12.6, "log10_rate_constant_per_second": {"r²SCAN+rVV10": [-30.4, -22.2, -16.6, -12.5], "rev-vdW-DF2": [-26.2, -18.8, -13.7, -10.1], "optB88-vdW": [-28.0, -20.2, -15.0, -11.2], "HSE06-D3(BJ)": [-30.1, -22.0, -16.4, -12.4], "ωB97M-V": [-31.2, -22.9, -17.2, -13.1], "spread": [5.0, 4.1, 3.5, 3.0]}}, "log10_rate_per_site_per_second_if_it_were_the_only_reaction": {"r²SCAN+rVV10": [-30.4, -22.2, -16.6, -12.5], "rev-vdW-DF2": [-26.2, -18.8, -13.7, -10.1], "optB88-vdW": [-28.0, -20.2, -15.0, -11.2], "HSE06-D3(BJ)": [-30.1, -22.0, -16.4, -12.4], "ωB97M-V": [-31.2, -22.9, -17.2, -13.1], "spread": [5.0, 4.1, 3.5, 3.0]}}]}, "notes_on_the_results": {"doubts": ["The step C₅H₁₃O₃Si* + H* → C₅H₁₄O₃Si uses up a cell's 2 remaining acidic H, so by itself it can take at most 2 of its 4 molecules, and only thins the layer.", "The layer is crowded, in that its weakest molecule gains 0.3 eV less than a lone one in r²SCAN+rVV10. Any one molecule's loss can relieve that, so a fast loss may only thin the layer."]}, "run_times": ["r²SCAN+rVV10 relaxation, with the learned potential PET-MAD choosing the steps, 3 runs (158 to 181 atoms): 64 to 156 s each on 16 vCPUs (AMD EPYC).", "r²SCAN+rVV10 single point, with a search for lower electronic states, 10 runs (158 to 181 atoms): 64 to 370 s each on 16 vCPUs (AMD EPYC).", "search for the step's paths with the learned potential PET-MAD and D3(BJ), 2 runs (181 atoms): 7,265 to 7,925 s each on 32 vCPUs (AMD EPYC).", "r²SCAN+rVV10 search for saddles and their ends in the DFT code, with the learned potential PET-MAD choosing the steps, 2 runs (181 atoms): 1,208 to 2,872 s each on 16 vCPUs (AMD EPYC).", "r²SCAN+rVV10 relaxation of a molecule in the DFT code, with the learned potential PET-MAD choosing the steps, 2 runs (11 to 23 atoms): 31 to 60 s each on 8 vCPUs (AMD EPYC).", "r²SCAN+rVV10 single point of a molecule in the DFT code, with a search for lower electronic states, 2 runs (11 to 23 atoms): 37 to 76 s each on 8 vCPUs (AMD EPYC).", "rev-vdW-DF2 single point of a molecule in the DFT code, with a search for lower electronic states, 2 runs (11 to 23 atoms): 24 to 65 s each on 8 vCPUs (AMD EPYC).", "optB88-vdW single point of a molecule in the DFT code, with a search for lower electronic states, 2 runs (11 to 23 atoms): 25 to 62 s each on 8 vCPUs (AMD EPYC).", "HSE06-D3(BJ) single point of a molecule in the DFT code, with a search for lower electronic states (11 atoms): 27 s on 8 vCPUs (AMD EPYC).", "ωB97M-V single point of a molecule in the DFT code, with a search for lower electronic states (11 atoms): 83 s on 8 vCPUs (AMD EPYC).", "rev-vdW-DF2 single point, with a search for lower electronic states (181 atoms): 61 s on 16 vCPUs (AMD EPYC).", "optB88-vdW single point, with a search for lower electronic states (181 atoms): 54 s on 16 vCPUs (AMD EPYC).", "HSE06-D3(BJ) single point, with a search for lower electronic states (181 atoms): 20 s on one H200.", "ωB97M-V single point, with a search for lower electronic states (181 atoms): 35 s on one H200.", "rev-vdW-DF2 single points on 3 structures in the DFT code, with a search for lower electronic states, 2 runs (181 atoms): 162 to 184 s each on 16 vCPUs (AMD EPYC).", "optB88-vdW single points on 3 structures in the DFT code, with a search for lower electronic states, 2 runs (181 atoms): 179 to 225 s each on 16 vCPUs (AMD EPYC).", "HSE06-D3(BJ) single points on 3 structures in the DFT code, with a search for lower electronic states, 2 runs (181 atoms): 42 to 62 s each on one H200.", "ωB97M-V single points on 3 structures in the DFT code, with a search for lower electronic states, 2 runs (181 atoms): 96 to 103 s each on one H200.", "HSE06-D3(BJ) single point of a molecule in the DFT code, with a search for lower electronic states (23 atoms): 16 s on one H200.", "ωB97M-V single point of a molecule in the DFT code, with a search for lower electronic states (23 atoms): 15 s on one H200.", "r²SCAN+rVV10 force constants by finite differences in the DFT code, 4 runs (170 to 181 atoms): 178 to 1,243 s each on 16 vCPUs (AMD EPYC).", "r²SCAN+rVV10 force constants by finite differences in the DFT code (11 atoms): 334 s on 8 vCPUs (AMD EPYC)."]}